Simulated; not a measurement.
{"formula": "(NH4)2B12H12", "space_group": "Fm-3", "property": "refractive index and optical absorption", "method": {"name": "r²SCAN+rVV10 by independent particles, moved to HSE06's gap, without excitons, local fields, phonons or spin–orbit coupling", "program": "dft", "known_error": "In our tests on three crystals of molecules or rare-gas atoms the refractive index was 6 to 9% too high, partly because their relaxed cells are denser than the measured ones."}, "notes": ["The onsets rest on HSE06's gap, which is too narrow in such crystals, and leave out excitons, which lower a real edge and so take back much of that error, or reverse it. In our two tests, that gap lay 0.3 and 0.4 eV above the measured edge of absorption.", "The remaining notes are on the crystal's structure and ground state.", "In a crystal of molecules, the gap in r²SCAN+rVV10 was typically 35 to 45% narrower than by G₀W₀ in our tests."], "structure": {"cell": {"a": 10.742}, "sites": [["N", "8c", 0.25, 0.25, 0.25], ["H", "32f", 0.1949, 0.1949, 0.1949], ["H", "48h", 0, 0.1395, 0.2297], ["B", "48h", 0, 0.0823, 0.1341]], "relaxed_in": "r²SCAN+rVV10", "starting_structure": "a measured one from the Crystallography Open Database"}, "values": {"refractive_index_at_long_wavelengths": 1.69, "electronic_permittivity": 2.86, "refractive_index_at_589_nm": 1.71, "abbe_number": 42, "onset_of_direct_absorption_at_1_per_μm_eV": 7.5, "onset_above_band_gap_eV": 0.47, "onset_of_direct_absorption_at_10_per_μm_eV": 7.77, "direct_absorption_at_589_nm_per_μm": 0, "efficiency_of_an_ideal_solar_cell_0.5_μm_thick_by_direct_absorption_percent": 0.0}, "ground_state": {"method": "r²SCAN+rVV10", "program": "dft", "energy_above_hull_meV_per_atom": 0, "magnetic_order": "none"}, "notes_on_the_results": {"notes": ["Every transition is moved up by 0.76 eV, which makes the least direct gap 7.06 eV, as in HSE06. The band gap in HSE06 is 7.03 eV, and without phonons nothing is absorbed between the two.", "The transition across r²SCAN+rVV10's least direct gap, at Γ, is forbidden or nearly so: its Kane energy 2|p|²/m is under 0.01 eV. The first transition at that point whose mean Kane energy is 1 eV or more lies 0.85 eV higher.", "Direct absorption that is under 1 per μm, but can still matter in a thick piece, begins at the least direct gap of 7.06 eV.", "Up to 14 eV, the mean ε₂, smoothed by 0.1 eV, has peaks of 12 at 8.2 eV, 6.0 at 10.6 eV and 3.1 at 12.4 eV."]}, "run_times": {"this_property": ["HSE06 single point with band energies (34 atoms, 16 k-points, bands at 1 k-point): 8 s on 16 vCPUs (AMD EPYC).", "r²SCAN+rVV10 single point with independent-particle optics (34 atoms, 4×4×4 k-mesh, 116 bands, k·p interpolation between the k-points): 34 s on 4 vCPUs (AMD EPYC).", "r²SCAN+rVV10 single point with independent-particle optics (34 atoms, 4×4×4 k-mesh, 1 k-point for the optics, 58 empty bands): 19 s on 4 vCPUs (AMD EPYC).", "Together these used 5.7 vCPU-minutes."]}}